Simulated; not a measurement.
{"formula": "Nb6RuPt", "space_group": "Pm-3", "property": "electric field gradients and quadrupole couplings", "method": {"name": "r²SCAN", "program": "dft", "known_error": "In our tests on 74 crystals, 83 quadrupole couplings of various elements lay typically 10% from the measured ones, and within 25% four times in five, though small ones can be far off."}, "notes": ["The gradients are for atoms at rest. Vzz is the tensor's principal value of largest size. A coupling is the size of eQVzz/h, for the isotope's tabulated quadrupole moment Q (Stone, IAEA, INDC(NDS)-0833, 2021).", "Spin–orbit coupling is left out, which can move the gradients at and beside Pt. In our tests it moved some heavy elements' by next to nothing, and Bi's in Bi₂Se₃ by over half."], "values": {"sites": {"Nb": {"Vzz_1e21_V_per_m2": 9.38, "asymmetry": 0.36, "Vzz_axis": "along ⟨100⟩ (towards a neighbouring Nb)", "isotope": "93Nb", "quadrupole_coupling_size_MHz": 72.6, "highest_NQR_line_MHz": 12.0}, "Ru": {"Vzz_1e21_V_per_m2": 0.0}, "Pt": {"Vzz_1e21_V_per_m2": 0.0}}}, "structure": {"cell": {"a": 5.159}, "sites": [["Nb", "6f", 0.2476, 0, 0.5], ["Ru", "1a", 0, 0, 0], ["Pt", "1b", 0.5, 0.5, 0.5]], "relaxed_in": "r²SCAN", "starting_structure": "a calculated one, made by putting other elements into a structure from the Materials Project or the Crystallography Open Database and relaxing it with the learned potential PET-OMat"}, "ground_state": {"method": "r²SCAN", "program": "dft", "energy_above_hull_meV_per_atom": 0, "magnetic_order": "none"}, "notes_on_the_results": {"notes": ["By Löwdin's projections, Nb's d orbitals hold 4.30 electrons, and dxy + dx²−y² − (dxz + dyz)/2 − dz² is −0.38, with z along the axis of Vzz. These counts move charge from anions to cations, so they compare only between sites with like neighbours, and to about 0.03 electron. A positive imbalance makes Vzz more positive, but uneven p orbitals, which aren't counted, often outweigh it."]}, "run_times": {"this_property": ["r²SCAN single point with electric field gradients (8 atoms, 2,662 k-points): 11 s on 16 vCPUs (AMD EPYC).", "r²SCAN single point with electric field gradients (8 atoms, 1,372 k-points): 16 s on 4 vCPUs (AMD EPYC).", "r²SCAN single point (8 atoms, 686 k-points): 17 s on 4 vCPUs (AMD EPYC).", "Together these used 5.1 vCPU-minutes."]}}